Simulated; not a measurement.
{"formula": "TlInSn2Br6", "space_group": "R3", "property": "electric field gradients and quadrupole couplings", "method": {"name": "r²SCAN+rVV10", "program": "dft", "known_error": "In our tests on 74 crystals, 83 quadrupole couplings of various elements lay typically 10% from the measured ones, and within 25% four times in five, though small ones can be far off."}, "notes": ["The gradients are for atoms at rest. Vzz is the tensor's principal value of largest size. A coupling is the size of eQVzz/h, for the isotope's tabulated quadrupole moment Q (Stone, IAEA, INDC(NDS)-0833, 2021). A site's number counts its element's sites in the structure's order.", "Spin–orbit coupling is left out, which can move the gradients at and beside Tl, In and Sn. In our tests it moved some heavy elements' by next to nothing, and Bi's in Bi₂Se₃ by over half.", "We haven't compared a gradient at Tl with measurement, so the known error doesn't cover it.", "The remaining notes are on the crystal's structure and ground state.", "Without spin–orbit coupling, the gap in r²SCAN+rVV10 of a halide of Tl or Pb is typically about 10% too narrow.", "With spin–orbit coupling a gap in r²SCAN+rVV10 is usually too narrow, so it needn't be nearer the real one than the gap without."], "caution": "The crystal's structure or ground state is in some doubt; see the notes after the results.", "values": {"sites": {"Tl": {"Vzz_1e21_V_per_m2": 2.46, "asymmetry": 0.0}, "In": {"Vzz_1e21_V_per_m2": -1.46, "asymmetry": 0.0, "isotope": "115In", "quadrupole_coupling_size_MHz": 27.3, "highest_NQR_line_MHz": 4.54}, "Sn1": {"Vzz_1e21_V_per_m2": -9.18, "asymmetry": 0.0}, "Sn2": {"Vzz_1e21_V_per_m2": -8.99, "asymmetry": 0.0}, "Br1": {"Vzz_1e21_V_per_m2": 21.9, "asymmetry": 0.2, "Vzz_axis": "towards a neighbouring Sn", "isotope": "79Br", "quadrupole_coupling_size_MHz": 163, "highest_NQR_line_MHz": 82.2}, "Br2": {"Vzz_1e21_V_per_m2": 20.1, "asymmetry": 0.3, "Vzz_axis": "towards a neighbouring Sn", "isotope": "79Br", "quadrupole_coupling_size_MHz": 150, "highest_NQR_line_MHz": 76.2}}}, "structure": {"cell": {"a": 8.492, "c": 16.383}, "sites": [["Tl", "3a", 0, 0, 0], ["In", "3a", 0, 0, 0.497], ["Sn", "3a", 0, 0, 0.2474], ["Sn", "3a", 0, 0, 0.7446], ["Br", "9b", 0.0588, 0.4216, 0.5123], ["Br", "9b", 0.0673, 0.6476, 0.0179]], "relaxed_in": "r²SCAN+rVV10", "starting_structure": "a calculated one from the Alexandria database"}, "ground_state": {"method": "r²SCAN+rVV10", "program": "dft", "energy_above_hull_meV_per_atom": 51, "magnetic_order": "none"}, "notes_on_the_results": {"notes": ["By Löwdin's projections, Br1's p orbital along the axis of Vzz holds 1.64 electrons, and the two across it 1.86 each on average; Br2's p orbital along the axis of Vzz holds 1.65 electrons, and the two across it 1.85 each on average. These counts move charge from anions to cations, so they compare only between sites with like neighbours, and to about 0.03 electron. In our tests such counts followed large changes of a gradient, but not always those of about 10%.", "The remaining notes are on the crystal's structure and ground state.", "The crystal's relaxation moved far from the starting structure."]}, "run_times": {"this_property": ["r²SCAN+rVV10 single point with electric field gradients (10 atoms, 5×5×5 k-mesh): 28 s on 4 vCPUs (Intel Xeon).", "r²SCAN+rVV10 single point (10 atoms, 5×5×5 k-mesh): 59 s on 4 vCPUs (Intel Xeon).", "Together these used 5.8 vCPU-minutes."]}}